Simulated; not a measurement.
{"formula": "CuAl", "space_group": "Pmmn", "property": "optical response and colour of a metal", "method": {"name": "r²SCAN", "program": "dft", "known_error": "In our tests on 21 metals, its reflectance near 633 nm missed the measured one by 4 percentage points in the median, but by 19 to 28 in copper, TiN and AuAl₂, and in an earlier test by 38 in VN."}, "notes": ["The spectrum is that of independent particles, without local fields or spin–orbit coupling. The free electrons' damping isn't calculated, but taken as 0.1 eV. The transitions between bands are smeared by 0.1 eV, and their lifetimes, which would smooth peaks and dips, are left out.", "A reflectance is a flat surface's at normal incidence, and the colour is that of its mirror reflection in daylight. They and ε are means over polarisations. The film is free-standing and has that mean ε, and the sunlight is AM1.5G. The sphere is far smaller than the wavelength, and a value for a range is a mean over photon energy.", "r²SCAN puts the filled d bands of Cu too high, so any transitions from them begin too low, in a true metal by some tenths of an eV.", "The lowest plasmon is taken as the first energy at which ε₁ rises through zero with an ε₂ under 2, or under 5 if that zero is sharp. The strongest peak of energy loss can lie far higher. Over 8 eV ε₁ often grazes zero, so the plasmon can be many eV wide, and another zero could have counted. Its energy hasn't been tested against measurement."], "caution": "The crystal's structure or ground state is in some doubt; see the notes after the results.", "values": {"unscreened_plasma_energy_of_free_electrons_eV": 5.6, "least_unscreened_plasma_energy_over_polarisations_eV": 4.98, "polarisation_of_plasmon_and_onset": "along c", "lowest_plasmon_eV": 16.85, "interband_onset_eV": null, "reflectance_percent": {"450 nm": 70, "550 nm": 68, "633 nm": 67, "650 nm": 67}, "permittivity_at_633_nm": {"ε1": -11, "ε2": 35}, "interband_ε2": {"0.5 eV": 32, "0.75 eV": 33, "1 eV": 51, "1.25 eV": 55, "1.5 eV": 53, "2 eV": 33, "3 eV": 18, "5 eV": 7.0}, "plasmonic_quality_−ε1/ε2_at_633_nm": 0.33, "colour_CIELAB": {"L*": 86, "a*": 0, "b*": -2, "C*": 2}, "sunlight_absorbed_by_an_opaque_piece_percent": 31, "daylight_through_a_10_nm_film_percent": 12, "width_of_hyperbolic_range_eV": 0.0, "absorption_of_a_small_sphere_in_water_um2_per_um3": {"400 to 700 nm": 8.3, "700 to 1350 nm": 3.0}, "mean_interband_ε2_from_800_to_2500_nm": 45}, "structure": {"origin_choice": 2, "cell": {"a": 2.719, "b": 4.412, "c": 4.395}, "sites": [["Cu", "2a", 0.25, 0.25, 0.1004], ["Al", "2b", 0.25, 0.75, 0.3962]], "relaxed_in": "r²SCAN", "starting_structure": "a calculated one from the Alexandria database"}, "ground_state": {"method": "r²SCAN", "program": "dft", "energy_above_hull_meV_per_atom": 83, "magnetic_order": "none"}, "notes_on_the_results": {"notes": ["The free electrons' plasma energy is 5.60 eV (5.0 along a, 5.7 along b and 6.1 along c). The plasmon is given for light polarised along c, where the crystal conducts best. That polarisation's ε₁ first rises through zero at 1.75 eV, but with an ε₂ of 24 that is too damped to count as a plasmon. The lowest zero that is sharp, or has little loss, is the plasmon at 16.85 eV.", "Up to 8 eV, the mean ε₂ of the transitions between bands has a local peak of 57 at 1.4 eV. For light polarised along c, the ε₂ of the transitions between bands is already over 1 at 0.3 eV, the lowest energy that is looked at, so no onset is given. A clear window, in which it stays under 1 just above the plasmon, is looked for only where the plasmon lies under 5 eV.", "At 633 nm, by axis, ε is −11 + 48i along a, −27 + 34i along b and 3.6 + 22i along c. Depending on the polarisation, it reflects 70% along a, 77% along b and 53% along c, a contrast of 24 points.", "The absorption of a small sphere of it in water has no strong, clear peak between 0.5 and 5 eV, but rises to 72 μm² per μm³ by 5 eV. The sphere's plasmon needs ε₁ near −3.5 and a small ε₂.", "From 0.63 eV to 1.65 eV, ε₁ is negative for one polarisation and positive for another, and that is the widest of several such stretches. But to count as hyperbolic it has to be larger in size than ε₂ in both, and no such range is 0.05 eV wide. Within that stretch it comes nearest at 0.84 eV, where ε is 10 + 35i along a, 41 + 61i along b and −28 + 34i along c.", "The remaining notes are on the crystal's structure and ground state.", "The crystal lies 83 meV per atom above another structure of this formula, a measured one (COD 9017528) in space group C2/m."]}, "run_times": {"this_property": ["r²SCAN single point with independent-particle optics (4 atoms, 1,078 k-points, 18 empty bands, k·p interpolation between the k-points): 11 min on 4 vCPUs (AMD EPYC)."]}}